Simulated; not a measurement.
{"formula": "Zr", "space_group": "P6_3/mmc", "property": "relaxed structure and ground state", "method": {"name": "PBE+D3", "program": "dft", "in_general": "The crystal is relaxed with density functional theory in a plane-wave PAW code, using PBE+D3, with spin. That is PBE, a GGA functional, with the D3(BJ) correction for dispersion forces. DFT starts from a learned potential's guess (PET-MAD or PET-OMat) where that lies near the starting structure, and from the starting structure too where the guess goes far. A few collinear magnetic orders are tried wherever a moment survives, and the relaxation keeps the starting symmetry unless such an order lowers it. All this is at 0 K, for perfectly ordered crystals, without zero-point energy, spin–orbit coupling or a Hubbard U."}, "values": {"volume_Å3_per_atom": 22.45, "density_g_per_cm3": 6.75, "formation_energy_eV_per_atom": 0.0, "band_gap_eV": 0.0, "magnetic_order": "none"}, "structure": {"cell": {"a": 3.184, "c": 5.114}, "sites": [["Zr", "2c", "1/3", "2/3", 0.25]], "relaxed_in": "PBE+D3", "starting_structure": "a measured one from the Crystallography Open Database", "before_relaxation": {"space_group": "P6_3/mmc", "cell": {"a": 3.232, "c": 5.147}, "sites": [["Zr", "2c", "1/3", "2/3", 0.25]]}}, "measured": ["Measured at an unlisted temperature: a = 3.232 Å and c = 5.147 Å (Wyckoff, Crystal Structures, volume 1, 1963; COD 9008523). The relaxed volume is 3.6% smaller."], "notes_on_the_results": {"notes": ["Relaxed Zr: space group P6_3/mmc, 2 atoms in the primitive cell, 22.45 Å³ per atom, 6.75 g/cm³", "Neighbours: Zr has 12 Zr (6 at 3.15 and 6 at 3.18 Å) [anticuboctahedron].", "Formation energy: 0.000 eV per atom, from hcp Zr (space group P6_3/mmc).", "Magnetism: no moments. No lower state came from starting with parallel or opposed spins.", "Band gap (PBE+D3): none, so it is a metal. The density of states at the Fermi level, averaged over about 0.1 eV, is 0.97 per eV per atom."]}, "run_times": {"this_calculation": ["PBE+D3 single point, 7 runs: from 2 s (2 atoms, 245 k-points, spin-polarised) to 6 s (4 atoms, 784 k-points, spin-polarised, light settings) on 4 vCPUs (AMD EPYC), summing to 27 s.", "PBE+D3 relaxation, 2 runs (2 atoms): 10 s (2,250 k-points, 6 steps) and 14 s (5,733 k-points, 5 steps) on 4 vCPUs (AMD EPYC).", "PBE+D3 single point with band energies (2 atoms, 1,152 k-points, bands at 356 k-points): 4 s on 4 vCPUs (AMD EPYC).", "s-dftd3, D3 dispersion energies at several volumes (2 atoms): 2 s on 4 vCPUs (AMD EPYC).", "Together these used 3.8 vCPU-minutes."]}}